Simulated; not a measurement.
{"formula": "YScSe3", "space_group": "C2/m", "property": "point defect", "of": {"defect": "interstitial Sc"}, "method": {"name": "r²SCAN+rVV10 supercell at one k-point, searched from several starting structures in PBEsol, corrected for its size, and set against HSE06's band edges", "program": "VASP 6.6.1, with our DFT code for the band edges and the permittivity, and pydefect 0.10.1 for the correction"}, "notes": ["Charges from +3 to +1 were calculated, in a supercell of 50 atoms whose images lie 11.0 Å apart. There, at one mean-value k-point, away from Γ, VASP relaxed seven defect structures with PBEsol, and then, with r²SCAN+rVV10, the best at each charge that the defect held. A relaxation stops, often at its first step in the second functional, once it is predicted to gain under 4 meV more in the first or 8 meV in the second, and that gain is counted. One that runs out of steps may have up to 50 meV left. The size correction (after Kumagai and Oba) uses a static permittivity of 18 to 26 by axis.", "Where Sc has a partly filled d or f shell, its levels are less sure, since r²SCAN misplaces such a shell.", "Each charge's spin was chosen at a k-point that splits degenerate levels, and in PBEsol unless another came close there, so a higher one may be the true one. Only its likeliest places were calculated, so a lower one may have been missed. Only the nearest neighbours are listed, so longer bonds may be left out."], "caution": "Some of these results are doubtful; see the notes after them.", "values": {"host_band_gap_eV": 1.44, "stable_charges": [3, 2, 1], "further_charges_may_be_stable": true, "transition_levels": [{"charges": "+3/+2", "above_valence_band_eV": 1.26, "below_conduction_band_eV": 0.18}, {"charges": "+2/+1", "above_valence_band_eV": null, "below_conduction_band_eV": null}], "formation_energy_with_fermi_level_at_valence_band_top_eV": {"+3": -3.54, "+2": -2.27, "+1": null}, "formation_energy_with_fermi_level_in_mid_gap_eV": -1.38, "growth_for_these_energies": {"favours_the_defect": "most", "chemical_potentials_from_elements_at_0_K_eV": {"Sc": -2.06}, "in_equilibrium_with": ["the phases into which the crystal would decompose, in its place", "solid Sc₂Se₃ from the Materials Project", "solid Sc₃Se₄ (structure by analogy)"]}, "opposite_growth": {"chemical_potentials_from_elements_at_0_K_eV": {"Sc": -4.59}, "in_equilibrium_with": ["the phases into which the crystal would decompose, in its place", "solid Sc₂Se₃ from the Materials Project", "solid Y₂Se₃ from the Materials Project", "solid Y₈Se₁₅ (structure by analogy)"], "adds_to_formation_energy_eV": 2.53}, "unpaired_electrons": {"+3": 0, "+2": 1}}, "structure": {"cell": {"a": 6.822, "b": 12.063, "c": 6.68, "beta": 109.79}, "sites": [["Y", "4g", 0, 0.3318, 0], ["Sc", "2a", 0, 0, 0], ["Sc", "2d", 0, 0.5, 0.5], ["Se", "4i", 0.25, 0, 0.743], ["Se", "8j", 0.244, 0.156, 0.2535]], "relaxed_in": "r²SCAN+rVV10", "starting_structure": "a calculated one from the Alexandria database"}, "ground_state": {"method": "r²SCAN+rVV10", "program": "our DFT code", "energy_above_hull_meV_per_atom": 25, "magnetic_order": "none"}, "notes_on_the_results": {"notes": ["Aligned by the mean electrostatic potential, HSE06's valence-band top lies 0.22 eV below r²SCAN+rVV10's, and its conduction-band bottom 0.23 eV above r²SCAN+rVV10's, whose gap is 0.99 eV with the supercell's settings. Unless it is said below, a deep level stays put while those edges move, so its depth changes by that edge's shift.", "The level (+2/+1) isn't given: a further electron may well be held like the one before it, but this method can't show how deeply. It isn't known whether the defect can turn negative. At a charge of +2 the electron has a wide orbital made of the band's own states, so that electron's energy is counted from the conduction-band bottom, and moves with it from r²SCAN to HSE06.", "At a charge of +3, it has 6 Se at 2.70 to 2.76 Å. At a charge of +2, with one unpaired electron and 35% of the atoms' spin on two Sc, it has 6 Se at 2.69 to 2.78 Å.", "These energies put the crystal 25 meV per atom above its competing phases of other formulas, which is within the functional's error, so it is taken as level with them, which narrows the chemical potentials' range or fixes them. From its element at 0 K, whatever else that would form, it costs 2.06 eV less.", "The following capture's numbers are only for information, and aren't settled, since a carrier has a wide orbital, which so small a cell confines. At a charge of +2 the defect can capture a hole from the valence-band top, which frees 1.26 eV. The atoms then move, by 1.1 amu^½ Å in mass-weighted distance, and give 0.20 eV to phonons, so the emission peaks at 1.06 eV. Of that relaxation, 0.16 eV is the correction for the cell's size, mostly for the ions' polarisation beyond it. The motion and its forces are only those within the cell. They relax too little within the cell for the phonons' energy to be told from noise, but by a classical estimate the band is 0.24 eV wide at half its height at 300 K. As it came, that energy is 26 meV, for a Huang–Rhys factor of 7.8, which is only for information. The two states' parabolas cross 1.4 eV up, which is the classical barrier to capture without light. Any error in HSE06's gap passes into these energies.", "These further numbers aren't settled. By r²SCAN+rVV10's own states, at +3, +2 and +1, (+2/+1) lies 0.00 eV inside the conduction band. A carrier in a wide orbital is counted from its band edge there, and moves with it from r²SCAN to HSE06. The energy of so spread an electron depends on the cell. At its one k-point, the perfect crystal's lowest empty level lies 0.31 eV above the conduction-band bottom.", "Whether a charge more negative than +1 is stable isn't known, since that turns on an energy that this method can't give.", "These numbers aren't settled, and are only for information. With the Fermi level at the valence-band top, the formation energy came out at −0.89 eV or less at a charge of +1 and 0.54 eV or less at 0. A bound isn't a run's energy, but that of the next charge with a weakly bound carrier added.", "With the Fermi level less than 1.18 eV above the valence-band top its energy is below zero, so it would form until it had pushed the Fermi level back.", "The remaining notes are on the crystal's structure and ground state.", "At its size, the gap in r²SCAN+rVV10 is typically 20 to 40% too narrow, by our tests, and can be under half the real one."], "on_the_method": {"known_error": "This sort of defect wasn't checked systematically, but donors' levels deeper than 0.1 eV were 0.4 eV from measured ones on average, and anion vacancies' 0.6 eV; formation energies were 0.5 eV off for Schottky and Frenkel pairs, nearly all in halides, and a like calculation of neutral oxygen vacancies was 0.8 eV off."}}, "run_times": {"this_property": ["Our DFT code, r²SCAN single point, 2 runs (10 atoms): 8 s (36 k-points) and 21 s (180 k-points) on 4 vCPUs (AMD EPYC).", "Our DFT code, r²SCAN single point with band energies, 3 runs (10 atoms): from 12 s (80 k-points, bands at 4 k-points) to 25 s (36 k-points, bands at 68 k-points) on 4 vCPUs (AMD EPYC), summing to 50 s.", "Our DFT code, HSE06 single point (10 atoms, 4×4×4 k-mesh): 78 s on 16 vCPUs (AMD EPYC).", "Our DFT code, r²SCAN DFPT Γ-point phonons, permittivity and Born charges with their ground state (10 atoms, 4×4×4 k-mesh, further k-points of its own for the field's response): 65 s on 16 vCPUs (AMD EPYC).", "pydefect, finite-size charge corrections, 12 runs: 2 to 3 s each on 4 vCPUs, summing to 29 s.", "Its runs, timed or not, include those on the perfect crystal, and any on an element, but not those behind its hull of competing phases."]}}